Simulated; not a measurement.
{"formula": "CaY2Se4", "space_group": "Imma", "property": "band gap", "method": {"name": "HSE06, without phonons or spin–orbit coupling, but for the values that name the coupling", "program": "dft", "known_error": "In our tests on 150 semiconductors to which it gave 1 to 4 eV, HSE06 missed the measured gap by 0.3 eV on average, and was up to about 1 eV too narrow in ionic ones."}, "notes": ["In our tests on 16 gaps under 4 eV, HSE06 with the coupling was 0.2 eV narrower than measured on average, and it can be 1 eV narrower in an ionic crystal."], "caution": "The crystal's structure or ground state is in some doubt; see the notes after the results.", "values": {"band_gap_eV": 1.87, "gap_type": "direct", "valence_top_at": "Γ", "conduction_bottom_at": "Γ", "least_direct_gap_eV": 1.87, "band_gap_with_spin_orbit_eV": 1.77}, "structure": {"cell": {"a": 8.254, "b": 8.269, "c": 11.444}, "sites": [["Ca", "4a", 0, 0, 0], ["Y", "4b", 0, 0, 0.5], ["Y", "4c", 0.25, 0.25, 0.25], ["Se", "8h", 0, 0.0113, 0.2534], ["Se", "8i", 0.2434, 0.25, 0.5011]], "relaxed_in": "r²SCAN+rVV10", "starting_structure": "a calculated one from the Alexandria database"}, "ground_state": {"method": "r²SCAN+rVV10", "program": "dft", "energy_above_hull_meV_per_atom": 18, "band_gap_eV": 1.41, "magnetic_order": "none"}, "notes_on_the_results": {"notes": ["The gap with spin–orbit coupling is HSE06's, less the 0.10 eV that the coupling takes from the gap in r²SCAN on this structure.", "The remaining notes are on the crystal's structure and ground state.", "The crystal lies 18 meV per atom above another structure of this formula, one built by analogy with a form of CaY₂S₄, in space group Pnma."]}, "run_times": {"this_property": ["HSE06 single point with band energies (14 atoms, 48 k-points, bands at 1 k-point): 43 s on 16 vCPUs (AMD EPYC).", "r²SCAN single point, 2 runs (14 atoms): 12 s (3×3×3 k-mesh) and 24 s (5×5×5 k-mesh) on 4 vCPUs (AMD EPYC).", "r²SCAN single point with band energies (14 atoms, 3×3×3 k-mesh, bands at 55 k-points): 11 s on 16 vCPUs (AMD EPYC).", "r²SCAN single point with band energies (14 atoms, 3×3×3 k-mesh, bands at 4 k-points): 12 s on 4 vCPUs (AMD EPYC).", "r²SCAN+SOC single point with band energies (14 atoms, 3×3×3 k-mesh, with a search for the band edges over many further k-points): 21 s on 16 vCPUs (AMD EPYC).", "Together these used 23 vCPU-minutes.", "Of these, the runs added for a study of the band edges with spin–orbit coupling (methods run: r²SCAN, r²SCAN+SOC) used 12 vCPU-minutes.", "A calculation may also rest on runs that weren't added for it."]}}